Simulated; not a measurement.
{"formula": "La2YScS6", "space_group": "P2_1/c", "property": "Seebeck coefficient against doping and temperature", "of": {"carriers": "holes"}, "method": {"name": "Boltzmann equation at a constant relaxation time, on HSE06's bands with spin–orbit coupling, as our own script fitted them to its levels and r²SCAN's", "program": "The DFT code and BoltzTraP2 26.3.1", "known_error": "In our only tests with gaps over 1 eV in r²SCAN, on three oxides and TiCoSb, whose gaps reach 2.2 eV, it fell short of all 14 measured coefficients, typically by a third."}, "notes": ["BoltzTraP2 interpolated the bands from 144 k-points that symmetry leaves distinct, and misses further points near the edges by about 4 meV.", "Each mass is that of one parabolic band with as many holes and the same conductivity or Seebeck coefficient.", "The values without an axis are for grains of all orientations side by side. In so low a symmetry the axes are the conductivity's principal ones, which are found anew at each doping and temperature.", "While one sign of carrier conducts, the coefficient depends on how the relaxation time changes with energy, and not on its length. The second set of values has scattering in proportion to the density of states, which in doped crystals missed measurements by more, nearly always falling short, and sometimes had the wrong sign.", "Doping only moves the Fermi level in the static crystal's bands, which is crude at 10²¹ per cm³. Phonon drag and polarons are left out, and whether the crystal can be so doped or so heated isn't calculated.", "The remaining notes are on the crystal's structure and ground state.", "The gap in r²SCAN is typically 20 to 30% too narrow, by our tests."], "caution": "Some of these results are doubtful; see the notes after them.", "structure": {"cell": {"a": 6.696, "b": 7.32, "c": 11.844, "beta": 123.84}, "sites": [["La", "4e", 0.2849, 0.0918, 0.7512], ["Y", "2a", 0, 0, 0], ["Sc", "2d", 0.5, 0, 0.5], ["S", "4e", 0.1272, 0.0435, 0.2576], ["S", "4e", 0.2519, 0.6831, 0.0639], ["S", "4e", 0.3914, 0.1943, 0.0655]], "relaxed_in": "r²SCAN", "starting_structure": "a calculated one from the Alexandria database"}, "values": {"net_doping_per_cm3": [1e+18, 1e+19, 1e+20, 1e+21], "seebeck_coefficient_microvolt_per_K": {"300 K": [452, 259, 101, 45], "600 K": [561, 364, 186, 79], "900 K": [636, 438, 251, 107]}, "seebeck_coefficient_with_scattering_by_density_of_states_microvolt_per_K": {"300 K": [390, 200, 51, -3], "600 K": [484, 288, 107, -1], "900 K": [546, 348, 159, 15]}, "seebeck_coefficient_by_axis_microvolt_per_K": {"best conducting": {"300 K": [449, 256, 94, 28], "600 K": [546, 350, 168, 51], "900 K": [611, 413, 224, 76]}, "second": {"300 K": [460, 267, 116, 62], "600 K": [590, 395, 220, 103], "900 K": [675, 478, 290, 133]}, "third": {"300 K": [459, 266, 113, 59], "600 K": [584, 388, 213, 103], "900 K": [669, 472, 284, 134]}}, "conductivity_over_relaxation_time_1e18_per_ohm_m_s": {"300 K": [0.045, 0.44, 3.8, 23], "600 K": [0.036, 0.36, 3.2, 21], "900 K": [0.028, 0.28, 2.6, 18]}, "conductivity_over_relaxation_time_by_axis_1e18_per_ohm_m_s": {"best conducting": {"300 K": [0.094, 0.92, 7.6, 32], "600 K": [0.071, 0.7, 6.1, 29], "900 K": [0.05, 0.5, 4.5, 24]}, "second": {"300 K": [0.021, 0.21, 1.9, 19], "600 K": [0.019, 0.19, 1.9, 18], "900 K": [0.018, 0.18, 1.7, 15]}, "third": {"300 K": [0.021, 0.2, 1.9, 16], "600 K": [0.018, 0.18, 1.8, 15], "900 K": [0.017, 0.16, 1.6, 14]}}, "fermi_level_below_the_valence_band_top_eV": {"300 K": [-0.07, -0.01, 0.09, 0.3], "600 K": [-0.21, -0.09, 0.05, 0.28], "900 K": [-0.38, -0.2, -0.01, 0.24]}, "conductivity_mass_in_electron_masses": {"300 K": [0.63, 0.64, 0.75, 1.3], "600 K": [0.78, 0.79, 0.87, 1.4], "900 K": [1.0, 1.0, 1.1, 1.6]}, "seebeck_mass_in_electron_masses": {"300 K": [0.73, 0.73, 0.78, 1.5], "600 K": [0.84, 0.85, 0.92, 1.4], "900 K": [1.0, 1.0, 1.1, 1.3]}, "highest_power_factor_over_relaxation_time_1e10_W_per_m_K2_s": {"300 K": 4.6, "600 K": 14, "900 K": 22}, "doping_at_that_power_factor_per_cm3": {"300 K": 1e+21, "600 K": 6e+20, "900 K": 5e+20}, "seebeck_coefficient_at_that_power_factor_microvolt_per_K": {"300 K": 45, "600 K": 97, "900 K": 142}, "with_a_coefficient_of_at_least_100_microvolt_per_K": {"highest_power_factor_over_relaxation_time_1e10_W_per_m_K2_s": {"300 K": 4.0, "600 K": 14}, "doping_at_that_power_factor_per_cm3": {"300 K": 5e+19, "600 K": 5e+20}, "seebeck_coefficient_at_that_power_factor_microvolt_per_K": {"300 K": 138, "600 K": 101}}, "gap_of_these_bands_eV": 3.06}, "ground_state": {"method": "r²SCAN", "program": "dft", "energy_above_hull_meV_per_atom": 12, "magnetic_order": "none"}, "notes_on_the_results": {"notes": ["The bands are r²SCAN's, corrected by a fit to HSE06's own levels at 47 k-points. Near the edges the fit misses a point that is left out of it by about 20 meV, on average.", "The bands have a gap of 3.06 eV, against a gap of 2.33 eV in r²SCAN with spin–orbit coupling. HSE06 places f bands only roughly, so these results would be unreliable if the narrow f bands of La lay near a band edge, which this calculation doesn't tell.", "Within 0.3 eV of their top, the valence bands have maxima at Γ (one valley), at Γ (one valley, 0.17 eV lower) and at Γ (one valley, 0.28 eV lower). Near the conduction band's bottom the fit misses one of HSE06's own levels by 61 meV.", "The highest power factor is sought among the dopings of 10¹⁷ to 10²¹ per cm³ that give the coefficient the carriers' own sign, and leave the Fermi level within 0.5 eV of the gap. At 300 K it is still rising at one of those limits. At 300 and 600 K its coefficient is under 100 μV/K in size, so the carriers' own conduction of heat would leave a poor thermoelectric."]}, "run_times": {"this_property": ["r²SCAN+SOC single point with band energies, 6 runs (20 atoms, 24 k-points): from 12 s (bands at 5 k-points) to 44 s (bands at 52 k-points) on 16 vCPUs (AMD EPYC), summing to 2.8 min.", "Gaussian-process model of a hybrid's correction to the bands, 4 runs: 1 to 5 s each on 4 vCPUs (Intel Xeon), summing to 11 s.", "HSE06+SOC single point with band energies, 3 runs (20 atoms, 8 k-points, light settings): from 2.8 min (bands at 18 k-points) to 4.8 min (bands at 12 k-points) on 32 vCPUs (Intel Xeon), summing to 11 min.", "BoltzTraP2, band interpolation and Boltzmann transport (20 atoms, 20 bands, 144 irreducible k-points): 6 s on 4 vCPUs (Intel Xeon).", "BoltzTraP2, band interpolation and search for valleys (20 atoms, 20 bands, 144 irreducible k-points): 3 s on 4 vCPUs (Intel Xeon).", "Together these used 6.8 vCPU-hours."]}}